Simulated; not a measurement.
{"formula": "CuSc2SbO6", "space_group": "R3", "property": "relaxed structure and formation energy", "method": {"name": "r²SCAN", "program": "dft", "known_error": "On oxides and halides in our tests, it missed measured formation enthalpies by 0.07 eV per atom and volumes by 1% on average. Its competing phases and elements may have used any of our builds. Put on one zero, their energies agreed within 0.13 meV per atom in nine of ten, but about one magnetic run in fifty ended in another state."}, "notes": ["A learned potential took the relaxation's first steps, and DFT finished it. No distortion of lower symmetry was looked for, except any that an order of spins or orbitals brings, so the crystal may be unstable against one.", "The values with spin–orbit coupling rest on a further run, with no atom moved. All the others leave it out.", "The hull is built from a list of measured and predicted phases of these elements, in the same method. Most of those were relaxed by a learned potential and then loosely by DFT, which in a few left the potential's cell as it was.", "In our tests the cohesive energies of 22 transition metals missed by 0.4 eV per atom on average, and a compound carries its elements' errors in proportion.", "A label such as Sc1 counts that element's sites, in the structure's order.", "The formation energy is relative to fcc Cu, hcp Sc (ferromagnetic in r²SCAN, unlike the real metal; the moments lower that metal by about 40 meV per Sc atom), rhombohedral Sb and O₂ molecules.", "Our list of phases has no other structure of this formula, so none was compared.", "r²SCAN binds monovalent Cu in oxides too weakly against divalent Cu and the metal, by about 0.1 eV for each Cu atom in our test against measurement. So it makes Cu₂O unstable against CuO and Cu, though the real one is stable.", "r²SCAN puts Cu's and Ag's filled d levels too high, so such a compound's gap is typically 0.8 to 1.5 eV too narrow, and can close."], "structure": {"cell": {"a": 5.327, "c": 14.612}, "sites": [["Cu", "3a", 0, 0, 0], ["Sc", "3a", 0, 0, 0.2355], ["Sc", "3a", 0, 0, 0.7454], ["Sb", "3a", 0, 0, 0.4379], ["O", "9b", 0.0045, 0.3464, 0.1673], ["O", "9b", 0.0233, 0.7262, 0.3453]], "relaxed_in": "r²SCAN", "before_relaxation": {"source": "a calculated one from the Alexandria database", "space_group": "R3", "cell": {"a": 5.375, "c": 14.801}, "sites": [["Cu", "3a", 0, 0, 0], ["Sc", "3a", 0, 0, 0.2332], ["Sc", "3a", 0, 0, 0.7431], ["Sb", "3a", 0, 0, 0.4356], ["O", "9b", 0.003, 0.3444, 0.1651], ["O", "9b", 0.0239, 0.7257, 0.3429]]}}, "values": {"formation_energy_eV_per_atom": -2.476, "energy_above_hull_meV_per_atom": 103, "cohesive_energy_eV_per_atom": 5.63, "band_gap_eV": 1.15, "gap_is_direct": false, "least_direct_gap_eV": 1.3, "density_g_per_cm3": 5.15, "volume_Å3_per_atom": 11.97, "magnetic_order": "none", "formation_energy_with_spin_orbit_eV_per_atom": -2.472, "band_gap_with_spin_orbit_eV": 1.12, "least_direct_gap_with_spin_orbit_eV": 1.22, "dimensions_of_bonding": 3, "is_polar": true, "nearest_neighbours_Å": {"Sb–O": 1.96, "Cu–O": 2.01, "Sc–O": 2.07}, "neighbours": {"Cu": "3 O at 2.01 Å [CuO₃ trigonal plane]", "Sc1": "6 O (3 at 2.09 and 3 at 2.21 Å) [ScO₆ octahedron, angles 73 to 99°]", "Sc2": "6 O (3 at 2.07 and 3 at 2.19 Å) [ScO₆ octahedron, angles 79 to 100°]", "Sb": "6 O (3 at 1.96 and 3 at 2.04 Å) [SbO₆ octahedron, angles 81 to 100°]", "O1": "1 Sb at 1.96 Å and 2 Sc at 2.09 and 2.19 Å", "O2": "1 Cu at 2.01 Å, 1 Sb at 2.04 Å and 2 Sc at 2.07 and 2.21 Å"}, "shortest_distances_of_other_pairs_Å": {"Sc–Sb": 2.96, "Cu–Sc": 3.28, "Cu–Sb": 3.43, "Sc–Sc": 3.83}, "lowest_mixture_of_other_formulas": [{"formula": "Sc11Sb3O24", "space_group": "P1", "share_of_atoms": 0.475, "formation_energy_eV_per_atom": -3.249, "structure_is_by_analogy": true}, {"formula": "ScSbO4", "space_group": "P2_1/c", "share_of_atoms": 0.375, "formation_energy_eV_per_atom": -2.556, "structure_is_from": "OQMD"}, {"formula": "CuO", "space_group": "C2/c", "share_of_atoms": 0.1, "formation_energy_eV_per_atom": -0.771, "structure_is_from": "the Materials Project"}, {"formula": "Cu", "share_of_atoms": 0.05}], "energy_above_that_mixture_meV_per_atom": 103}, "notes_on_the_results": {"notes": ["Through its 3 O, Cu shares corners with 6 Sc and 3 Sb. Through its 6 O, Sc1 shares a face with 1 Sb, and corners with 3 Cu, 6 Sc (Sc–O–Sc 127 to 139°) and 3 Sb. Through its 6 O, Sc2 shares edges with 3 Sb, and corners with 3 Cu and 6 Sc (Sc–O–Sc 127 to 139°). Through its 6 O, Sb shares a face with 1 Sc, edges with 3 Sc, and corners with 3 Cu and 3 Sc.", "No moments survive from a start with parallel spins.", "The band gap is indirect, from the zone-boundary point k = (0.5, 0, 0.5) to Γ. The least direct gap lies at Γ. Here k is in the reciprocal axes of the conventional cell."]}, "run_times": {"relaxation_and_ground_state": ["The learned potential PET-MAD, first guess at the structure, which DFT may not use (10 atoms): 14 s on 4 vCPUs (AMD EPYC).", "r²SCAN single point, 3 runs (10 atoms): from 6 s (4×4×4 k-mesh) to 24 s (7×7×7 k-mesh) on 4 vCPUs (AMD EPYC), summing to 44 s.", "r²SCAN relaxation (10 atoms, 98 k-points, 5 steps): 13 s on 4 vCPUs (Intel Xeon).", "r²SCAN single point with band energies, 2 runs (10 atoms, 98 k-points): 9 s (bands at 25 k-points) and 13 s (bands at 91 k-points) on 4 vCPUs.", "r²SCAN+SOC single point with band energies (10 atoms, 4×4×4 k-mesh, bands at 9 k-points): 16 s on 4 vCPUs (AMD EPYC).", "Together these used 7.3 vCPU-minutes."]}}